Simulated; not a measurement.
{"formula": "Ba3SrSn4O12", "space_group": "Pmmm", "property": "effective masses", "method": {"name": "r²SCAN without spin–orbit coupling or phonons, as the bare bands' conductivity masses, averaged over each edge's carriers at 300 K", "program": "The DFT code and BoltzTraP2 26.3.1", "known_error": "In our tests against HSE06 with spin–orbit coupling, r²SCAN's mean masses were 8% off for the electrons of 12 semiconductors and 13% off for the holes of nine, which were mostly too light."}, "notes": ["A carrier's mass is the harmonic mean over directions.", "The distance to the next band is the least at one k-point, among the states within 0.1 eV of the edge.", "The calculated cell is nearly 4 copies of a smaller one. That folds the bands, so the next band can be the same one, brought from another wavevector.", "The remaining notes are on the crystal's structure and ground state.", "The gap of an oxide of Zn, Cd, In or tetravalent Sn in r²SCAN is often half the real one."], "structure": {"cell": {"a": 4.112, "b": 5.82, "c": 11.631}, "sites": [["Ba", "1a", 0, 0, 0], ["Ba", "2r", 0, 0.5, 0.2518], ["Sr", "1c", 0, 0, 0.5], ["Sn", "1f", 0.5, 0.5, 0], ["Sn", "1h", 0.5, 0.5, 0.5], ["Sn", "2s", 0.5, 0, 0.2521], ["O", "1e", 0, 0.5, 0], ["O", "1g", 0, 0.5, 0.5], ["O", "2q", 0, 0, 0.2552], ["O", "4v", 0.5, 0.2458, 0.378], ["O", "4v", 0.5, 0.2498, 0.1258]], "relaxed_in": "r²SCAN", "starting_structure": "a calculated one from the Materials Project"}, "values": {"electron_mass_mₑ": 0.21, "electron_density_of_states_mass_mₑ": 0.21, "effective_density_of_conduction_states_at_300_K_per_cm3": 2.3e+18, "distance_to_the_next_conduction_band_eV": 2.34, "hole_mass_mₑ": 2.2, "hole_masses_by_direction_mₑ": {"along a": 1.8, "along b": 2.3, "along c": 2.5}, "hole_density_of_states_mass_mₑ": 5.0, "effective_density_of_valence_states_at_300_K_per_cm3": 2.8e+20, "distance_to_the_next_valence_band_eV": 0.0}, "ground_state": {"method": "r²SCAN", "program": "dft", "energy_above_hull_meV_per_atom": 10, "magnetic_order": "none"}, "run_times": {"this_property": ["r²SCAN single point with band energies, 6 runs (20 atoms, 32 k-points): from 12 s (bands at 42 k-points) to 30 s (bands at 249 k-points) on 16 vCPUs (AMD EPYC), summing to 2.2 min.", "BoltzTraP2, band interpolation and Boltzmann transport (20 atoms, 7 bands, 590 irreducible k-points): 17 s on 4 vCPUs (AMD EPYC).", "Together these used 37 vCPU-minutes."]}}